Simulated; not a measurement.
{"material": "NiGe on β-Ga₂O₃(100)", "family": "contacts to zinc oxide and gallium oxide", "design": {"semiconductor": "beta-Ga2O3", "face": "(100)", "contact": "NiGe"}, "name": "NiGe on β-Ga₂O₃(100)", "semiconductor": "beta-Ga2O3", "semiconductor_face": "(100)", "contact": "NiGe", "contact_structure": "MnP type", "contact_space_group": "Pnma", "spin": "none, so any magnetic order is left out", "terminating_element": null, "segregated_element": null, "method": "Periodic cells of alternating semiconductor and contact, each with two interfaces and its own orientation of the contact, which takes the strain. The learned potential PET-MAD chose each cell's endings and arrangement. The DFT code then relaxed all but the semiconductor's middle in r²SCAN (PAW, 480 eV). A barrier joins r²SCAN's Fermi level to the bulk's HSE06 band edges through the electrostatic potential in that middle. It and the interface energy are means of the cell's two interfaces. The interface energy is against the bulk semiconductor and the strained contact, whose strain energy is the learned potential's, at the chemical potentials given, which are in the middle of any range that is left free, and against the pure element for any added atoms. That with no reservoir has each cell at the potentials that favour it least, of those that the two crystals allow. A relaxation has settled once its forces are under 0.12 eV/Å and the next step promises under 0.03 eV, or once they are under 0.35 eV/Å and two steps have gained under 0.03 eV.", "check_against_measurements": {"summary": "This method failed its comparison with measurements on such contacts. Against published electron barriers of 28 contacts on ZnO and β-Ga₂O₃, it was 0.57 eV off (root mean square), and 0.28 eV too low on average. The difference between two contacts was 0.75 eV off, which is worse than the 0.25 eV of predicting none, as it makes barriers vary with the metal far more than measured ones do. Compounds and interface energies are unchecked. That comparison came before the search was made to favour stoichiometric faces, and a rerun of most of its cases was still worse than predicting none. The calculated gaps of ZnO and β-Ga₂O₃ are only 2.50 and 4.19 eV, against a measured 3.35 (as quoted in Allen's thesis, University of Canterbury, 2008) and 4.88 (as quoted by Mock et al., Physical Review B 96, 245205, 2017), so hole barriers are probably too low. So these values are this method's, and aren't known to be a real contact's.", "properties": {}}, "notes": ["with one cell, the barrier is that of the arrangement found, and another search could give a different one", "every interface is clean and at 0 K; the search lets the outer 3 to 4 Å of each crystal mix, which for a reactive metal can take up most or all of the contact, as that may be only 11 Å thick", "the search is short and can miss the lowest arrangement, and the barriers have no image lowering or band bending", "the k-mesh is shifted to leave out the zone's centre, so states at a band's very edge aren't sampled; a negative barrier means that the Fermi level lies in the band, and its size is rough", "in choosing the cells, any more or less O than a stoichiometric face has was priced at whichever end of the semiconductor's range of chemical potentials favours it least"], "caution": "Some of these results are doubtful; see the notes after them.", "electron_barrier_eV": 0.33, "hole_barrier_eV": 3.85, "hse06_band_gap_eV": 4.19, "interface_energy_J_per_m2": 1.96, "interface_energy_with_no_reservoir_J_per_m2": 2.08, "values_are": "means over the cells", "cells_without_a_result": 0, "barrier_standard_error_eV": 0.27, "barrier_standard_error_is": "from the 0.27 eV by which such a contact's cells usually scatter", "chemical_potentials_against_the_elements_eV": {"Ga": -2.61, "O": -1.74, "Ni": -0.26, "Ge": -0.26}, "cells": [{"contact_face": "(110)", "contact_strains_percent": [0.1, -4.0], "area_angstrom2": 35.3, "formula": "Ga32Ge18Ni20O48", "electron_barrier_eV": 0.33, "hole_barrier_eV": 3.85, "interface_energy_J_per_m2": 1.96, "k_mesh": [6, 4, 1], "largest_force_eV_per_angstrom": 0.044, "relaxation_settled": true, "thickest_mixed_layer_angstrom": 0.0, "contact_atoms": 38, "contact_atoms_over_3.6_angstrom_from_the_semiconductors": 30, "structure_from_the_learned_potential": {"lattice_angstrom": [[0.0, 5.808, 0.0], [-6.077, 0.0, 0.0], [-2.286, -0.122, 38.974]], "species": ["Ni", "Ni", "Ge", "Ge", "Ni", "Ni", "Ge", "Ge", "Ni", "Ni", "O", "O", "O", "Ga", "O", "Ga", "Ga", "Ga", "O", "O", "O", "O", "Ga", "Ga", "Ga", "Ga", "O", "O", "O", "O", "O", "O", "O", "O", "Ga", "Ga", "Ga", "Ga", "O", "O", "O", "O", "Ga", "Ga", "Ga", "Ga", "O", "O", "O", "O", "O", "O", "O", "O", "Ga", "Ga", "Ga", "Ga", "O", "O", "O", "O", "Ga", "Ga", "Ga", "Ga", "O", "O", "O", "O", "O", "O", "O", "O", "Ga", "Ga", "Ga", "Ga", "O", "O", "O", "O", "Ga", "Ga", "Ga", "O", "Ga", "O", "O", "O", "Ni", "Ni", "Ge", "Ge", "Ni", "Ni", "Ge", "Ge", "Ni", "Ni", "Ge", "Ge", "Ni", "Ni", "Ge", "Ge", "Ni", "Ni", "Ge", "Ge", "Ni", "Ni", "Ge", "Ge", "Ni", "Ni", "Ge", "Ge"], "cartesian_positions_angstrom": [[-0.31, 1.138, -15.881], [-3.413, 3.992, -15.845], [-4.186, 1.75, -15.267], [-1.679, 2.695, -14.804], [-2.4, 0.433, -14.503], [-5.546, 3.438, -14.397], [-0.213, 5.724, -13.77], [-3.806, 4.673, -13.481], [-4.469, 1.136, -13.063], [-1.639, 4.098, -13.001], [-4.56, 1.602, -11.099], [-1.512, 1.702, -11.021], [-1.503, 4.262, -10.979], [-3.029, 2.939, -10.799], [-4.577, 4.159, -10.908], [-0.006, 2.926, -10.777], [-1.514, 0.104, -10.064], [-4.559, 0.004, -10.053], [-3.036, 0.072, -9.047], [-6.076, 0.08, -9.038], [-3.039, 2.891, -8.898], [-6.078, 2.888, -8.884], [-4.555, 2.936, -7.837], [-1.523, 2.936, -7.835], [-3.038, 5.764, -7.049], [-0.002, 5.763, -7.048], [-4.556, 4.564, -7.028], [-1.521, 4.56, -7.021], [-1.521, 1.343, -6.903], [-4.556, 1.345, -6.902], [-3.038, 0.152, -5.074], [0.001, 0.151, -5.076], [-3.038, 2.77, -4.931], [0.0, 2.77, -4.931], [-1.519, 1.561, -4.864], [-4.557, 1.561, -4.864], [-3.038, 4.38, -4.054], [0.0, 4.38, -4.054], [-1.519, 4.423, -3.02], [-4.557, 4.423, -3.02], [-1.519, 1.426, -2.931], [-4.557, 1.426, -2.931], [0.0, 1.469, -1.897], [-3.038, 1.469, -1.897], [-1.519, 4.288, -1.087], [-4.557, 4.288, -1.087], [0.0, 3.079, -1.02], [-3.038, 3.079, -1.02], [0.0, 5.69, -0.913], [-3.038, 5.69, -0.913], [-1.519, 4.504, 0.913], [-4.557, 4.504, 0.913], [-1.519, 1.308, 1.02], [-4.557, 1.308, 1.02], [0.0, 0.099, 1.087], [-3.038, 0.099, 1.087], [-1.519, 2.918, 1.897], [-4.557, 2.918, 1.897], [0.0, 2.961, 2.931], [-3.038, 2.961, 2.931], [0.0, 5.772, 3.02], [-3.038, 5.772, 3.02], [-4.557, 0.006, 4.054], [-1.519, 0.006, 4.054], [0.0, 2.826, 4.864], [-3.038, 2.826, 4.864], [-4.557, 1.616, 4.931], [-1.519, 1.616, 4.931], [-4.557, 4.235, 5.075], [-1.518, 4.235, 5.077], [-3.041, 3.041, 6.903], [-6.076, 3.043, 6.904], [-6.077, 5.633, 7.024], [-3.042, 5.63, 7.031], [-1.52, 4.432, 7.048], [-4.56, 4.43, 7.049], [-6.074, 1.451, 7.835], [-3.041, 1.451, 7.837], [-1.519, 1.495, 8.885], [-4.558, 1.492, 8.895], [-1.518, 4.306, 9.04], [-4.559, 4.312, 9.049], [-3.035, 4.385, 10.055], [-0.004, 4.284, 10.068], [-1.516, 1.463, 10.778], [-3.019, 0.228, 10.913], [-4.567, 1.451, 10.795], [-0.014, 0.127, 10.982], [-0.007, 2.683, 11.022], [-3.037, 2.784, 11.095], [-5.959, 0.27, 13.0], [-3.123, 3.24, 13.062], [-3.795, 5.507, 13.481], [-1.312, 4.461, 13.772], [-2.057, 0.938, 14.396], [-5.202, 3.94, 14.504], [-5.926, 1.679, 14.8], [-3.416, 2.626, 15.263], [-4.192, 0.382, 15.842], [-1.216, 3.235, 15.882], [-2.002, 5.49, 16.38], [-5.536, 4.548, 16.752], [-0.248, 0.998, 17.21], [-3.34, 3.875, 17.329], [-4.134, 1.625, 17.865], [-1.569, 2.616, 18.205], [-2.35, 0.357, 18.722], [-5.449, 3.279, 18.778], [-0.149, 5.548, 19.298], [-3.666, 4.512, 19.675], [-4.44, 0.974, 20.194], [-1.463, 3.895, 20.252], [-2.245, 1.637, 20.768], [-5.756, 2.628, 21.106], [-0.473, 0.377, 21.643], [-3.564, 3.256, 21.762], [-4.356, 5.513, 22.22], [-1.814, 4.571, 22.594]]}, "structure_relaxed_in_r2scan": {"lattice_angstrom": [[0.0, 5.808, 0.0], [-6.077, 0.0, 0.0], [-2.298, -0.04, 38.889]], "species": ["Ni", "Ni", "Ge", "Ge", "Ni", "Ni", "Ge", "Ge", "Ni", "Ni", "O", "O", "O", "Ga", "O", "Ga", "Ga", "Ga", "O", "O", "O", "O", "Ga", "Ga", "Ga", "Ga", "O", "O", "O", "O", "O", "O", "O", "O", "Ga", "Ga", "Ga", "Ga", "O", "O", "O", "O", "Ga", "Ga", "Ga", "Ga", "O", "O", "O", "O", "O", "O", "O", "O", "Ga", "Ga", "Ga", "Ga", "O", "O", "O", "O", "Ga", "Ga", "Ga", "Ga", "O", "O", "O", "O", "O", "O", "O", "O", "Ga", "Ga", "Ga", "Ga", "O", "O", "O", "O", "Ga", "Ga", "Ga", "O", "Ga", "O", "O", "O", "Ni", "Ni", "Ge", "Ge", "Ni", "Ni", "Ge", "Ge", "Ni", "Ni", "Ge", "Ge", "Ni", "Ni", "Ge", "Ge", "Ni", "Ni", "Ge", "Ge", "Ni", "Ni", "Ge", "Ge", "Ni", "Ni", "Ge", "Ge"], "cartesian_positions_angstrom": [[-0.353, 1.117, -15.845], [-3.444, 3.968, -15.826], [-4.218, 1.706, -15.23], [-1.741, 2.642, -14.704], [-2.454, 0.386, -14.464], [-5.59, 3.368, -14.363], [-0.261, 5.657, -13.756], [-3.84, 4.594, -13.452], [-4.526, 1.085, -13.018], [-1.684, 4.057, -12.92], [-4.584, 1.588, -11.057], [-1.496, 1.7, -10.948], [-1.46, 4.278, -10.903], [-3.024, 2.946, -10.892], [-4.586, 4.16, -10.838], [-0.003, 2.928, -10.757], [-1.509, 0.109, -10.02], [-4.562, 0.008, -10.016], [-3.037, 0.069, -8.998], [-6.071, 0.08, -8.973], [-3.036, 2.896, -8.91], [-6.071, 2.891, -8.846], [-4.536, 2.936, -7.848], [-1.533, 2.933, -7.851], [-3.036, 5.757, -7.044], [0.002, 5.749, -7.04], [-4.549, 4.548, -6.974], [-1.522, 4.546, -6.976], [-1.525, 1.342, -6.87], [-4.548, 1.345, -6.868], [-3.036, 0.162, -5.034], [0.001, 0.161, -5.039], [-3.038, 2.77, -4.931], [0.0, 2.77, -4.931], [-1.519, 1.561, -4.864], [-4.557, 1.561, -4.864], [-3.038, 4.38, -4.054], [0.0, 4.38, -4.054], [-1.519, 4.423, -3.02], [-4.557, 4.423, -3.02], [-1.519, 1.426, -2.931], [-4.557, 1.426, -2.931], [0.0, 1.469, -1.897], [-3.038, 1.469, -1.897], [-1.519, 4.288, -1.087], [-4.557, 4.288, -1.087], [0.0, 3.079, -1.02], [-3.038, 3.079, -1.02], [0.0, 5.69, -0.913], [-3.038, 5.69, -0.913], [-1.519, 4.504, 0.913], [-4.557, 4.504, 0.913], [-1.519, 1.308, 1.02], [-4.557, 1.308, 1.02], [0.0, 0.099, 1.087], [-3.038, 0.099, 1.087], [-1.519, 2.918, 1.897], [-4.557, 2.918, 1.897], [0.0, 2.961, 2.931], [-3.038, 2.961, 2.931], [0.0, 5.772, 3.02], [-3.038, 5.772, 3.02], [-4.557, 0.006, 4.054], [-1.519, 0.006, 4.054], [0.0, 2.826, 4.864], [-3.038, 2.826, 4.864], [-4.557, 1.616, 4.931], [-1.519, 1.616, 4.931], [-4.56, 4.225, 5.035], [-1.52, 4.226, 5.04], [-3.05, 3.04, 6.87], [-6.072, 3.043, 6.871], [-6.075, 5.647, 6.979], [-3.048, 5.644, 6.977], [-1.523, 4.443, 7.042], [-4.562, 4.436, 7.047], [-6.065, 1.452, 7.852], [-3.062, 1.449, 7.851], [-1.526, 1.493, 8.848], [-4.562, 1.487, 8.913], [-1.527, 4.3, 8.976], [-4.56, 4.313, 9.001], [-3.035, 4.372, 10.02], [-0.012, 4.271, 10.023], [-1.519, 1.451, 10.758], [-3.012, 0.219, 10.843], [-4.574, 1.432, 10.895], [-0.061, 0.102, 10.908], [-0.026, 2.678, 10.95], [-3.013, 2.791, 11.06], [-5.912, 0.308, 12.928], [-3.072, 3.28, 13.026], [-3.758, 5.576, 13.462], [-1.258, 4.514, 13.765], [-2.006, 0.991, 14.376], [-5.144, 3.974, 14.472], [-5.855, 1.715, 14.718], [-3.378, 2.655, 15.238], [-4.15, 0.391, 15.838], [-1.166, 3.243, 15.856], [-1.942, 5.514, 16.32], [-5.501, 4.563, 16.722], [-0.225, 1.046, 17.17], [-3.291, 3.926, 17.308], [-4.098, 1.666, 17.824], [-1.547, 2.65, 18.188], [-2.355, 0.357, 18.667], [-5.42, 3.296, 18.747], [-0.141, 5.582, 19.24], [-3.67, 4.54, 19.664], [-4.468, 1.019, 20.156], [-1.457, 3.958, 20.237], [-2.264, 1.665, 20.714], [-5.79, 2.648, 21.079], [-0.521, 0.388, 21.595], [-3.587, 3.268, 21.734], [-4.388, 5.559, 22.179], [-1.873, 4.611, 22.582]]}}], "notes_on_the_results": {"notes": ["the search could add or remove atoms at the chemical potentials given, as if from a reservoir, and the interface energy includes what that gained; had the two crystals been their only source, with pure elements left over, the same cells would give 2.08 J/m², or less if those elements reacted in turn", "the valence edge is the highest level on the k-mesh, without spin–orbit coupling, so the gap and the hole barrier may be a little over this method's converged values"]}, "run_times": ["structure search with the learned potential PET-MAD (118 atoms): 648 s on 16 vCPUs (AMD EPYC).", "r²SCAN relaxation (118 atoms): 177 s on 16 vCPUs (Intel Xeon).", "r²SCAN single point (118 atoms): 339 s on 16 vCPUs (AMD EPYC)."]}